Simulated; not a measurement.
{"formula": "NpO2(IO3)2", "space_group": "P2_1/c", "property": "orbital make-up of the electronic states", "method": {"name": "r²SCAN+rVV10, with Löwdin's projections of the states", "program": "our DFT code", "known_error": "In our tests on 61 crystals, our DFT code and VASP agreed within 0.05 eV on a centre and 1 point on a share nine times in ten, but another choice of orbitals often changes a share by 10 to 60% of itself, and typically moves a centre by 0.1 eV, or by 0.3 for an early metal's d and 0.7 for a metal's p."}, "notes": ["Our DFT code projects the states on free atoms' orbitals, made orthogonal by Löwdin's method, and our own script averages over energy, so counts and shares are approximate.", "A shell's centre is the mean energy of the middle 80% of its filled states, over all its element's atoms, and its marks are the means around their 10% and 90% points. Its count includes its share of the bonds, so a formally empty shell has one too.", "What a shell has below the lowest energy that is counted, as in the 2s bands of N, O and F, is left out, so its count can be short.", "Energies are from the valence-band top, and states are counted down to −12 eV. A shell may have gaps between its marks, so its centre is a mean and needn't be a level. Weight in a distant band can pull a mark far out, and the centre too.", "In reality the 5f states of Np are much changed by spin–orbit coupling and by correlation, which are left out, so their figures are only a rough guide.", "The shares of the highest filled and the lowest empty state are means over any states that are degenerate with them. Those within 0.3 eV can differ, since a flatter band nearby can outweigh that state.", "The rest of the states lies in shells that aren't named, such as most elements' outer s, or in no orbital, as between the atoms. Most metals' empty p shells aren't projected on, so their neighbours' counts and shares take in part of that weight.", "The d shell of Np is wide enough to take in part of the neighbours' states, so its weight in the filled states can be too high.", "These states are calculated without spin–orbit coupling, which would split I 5p.", "The remaining notes are on the crystal's structure and ground state.", "A partly filled 5f shell has several states in r²SCAN, and a calculation can end in one that is up to 0.1 eV per atom above the lowest, with another gap and another ranking of the magnetic orders.", "The ground state's moments on neptunium are the spins alone, without the orbital moments that spin–orbit coupling brings. The real moments on neptunium, and their order, may be quite different, or they may vanish.", "r²SCAN puts the filled 5f levels of neptunium too high and the empty ones too low, so the real gap may be much wider than r²SCAN's, as it was by 1.5 to 2 eV in our tests of three dioxides.", "The ground state's two gaps alone don't show whether spin–orbit coupling has inverted the bands.", "With spin–orbit coupling a gap in r²SCAN+rVV10 is usually too narrow, unless the bands are inverted, so it needn't be nearer the real one than the gap without.", "r²SCAN+rVV10 can choose the wrong magnetic order, or give one to a crystal that really has none."], "caution": "The crystal's structure or ground state is in some doubt; see the notes after the results.", "structure": {"cell": {"a": 4.183, "b": 16.757, "c": 5.51, "beta": 118.15}, "sites": [["Np", "2a", 0, 0, 0], ["I", "4e", 0.3971, 0.1632, 0.7288], ["O", "4e", 0.1629, 0.6321, 0.7388], ["O", "4e", 0.185, 0.052, 0.3153], ["O", "4e", 0.422, 0.0651, 0.8972], ["O", "4e", 0.4336, 0.7225, 0.4631]], "relaxed_in": "r²SCAN+rVV10", "starting_structure": "a guess, made by putting other elements into another crystal's structure, and relaxing or resizing it with learned potentials"}, "values": {"filled_shells": {"Np 6d": {"electrons_per_atom": 1.6, "centre_eV": -3.99, "lower_mark_eV": -6.1, "upper_mark_eV": -2.6}, "Np 5f": {"electrons_per_atom": 3.7, "centre_eV": -1.92, "lower_mark_eV": -3.7, "upper_mark_eV": 0.0}, "I 5p": {"electrons_per_atom": 2.1, "centre_eV": -5.75, "lower_mark_eV": -7.7, "upper_mark_eV": -2.6}, "O 2p": {"electrons_per_atom": 4.7, "centre_eV": -3.0, "lower_mark_eV": -6.1, "upper_mark_eV": -1.3}}, "shares_within_0.3_eV_of_the_valence_band_top_percent": {"Np 5f": 92, "O 2p": 7, "the rest": 1}, "shares_within_0.3_eV_of_the_conduction_band_bottom_percent": {"Np 5f": 94, "O 2p": 4, "I 5p": 1, "the rest": 1}, "shares_of_the_highest_filled_state_percent": {"Np 5f": 91, "O 2p": 8, "the rest": 1}, "shares_of_the_lowest_empty_state_percent": {"Np 5f": 94, "O 2p": 3, "I 5p": 2, "the rest": 1}, "other_spins_edge_below_the_valence_band_top_eV": 0.87, "other_spins_edge_above_the_conduction_band_bottom_eV": 0.52, "top_and_bottom_have_opposite_spins": false}, "ground_state": {"method": "r²SCAN+rVV10", "program": "our DFT code", "energy_above_hull_meV_per_atom": 0, "magnetic_order": "ferromagnetic", "kind_of_order_is_decided_in_this_method": false}, "notes_on_the_results": {"notes": ["The remaining notes are on the crystal's structure and ground state.", "The magnetic order is undecided, since the lowest states are too close to rank with confidence.", "The gap depends on the order: in r²SCAN+rVV10 and on the same k-points, another state, with opposed spins and no net moment, has a gap that is 0.06 eV wider."]}, "run_times": {"this_property": ["Our DFT code, r²SCAN+rVV10 single point with density of states (22 atoms, 144 k-points, 672-point k-mesh for the density of states, spin-polarised): 4.1 min on 16 vCPUs (Intel Xeon)."]}}